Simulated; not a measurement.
{"formula": "Cr2W3O12", "space_group": "R-3", "property": "orbital make-up of the electronic states", "method": {"name": "r²SCAN+U (U = 1 eV on Cr and 3 eV on W), with Löwdin's projections of the states", "program": "our DFT code", "known_error": "In our tests on eleven compounds of Cr to Ni, VASP's U, which acts on other orbitals than our DFT code's, gave the d states 1 to 9 points more of the valence edge, in one made the lowest empty state another band's, and moved the d states' centre up by up to 0.4 eV and the anion's p down by up to 0.6 in the five where those were compared, while another choice of orbitals often changes a share by 10 to 60% of itself."}, "notes": ["Our DFT code projects the states on free atoms' orbitals, made orthogonal by Löwdin's method, and our own script averages over energy, so counts and shares are approximate.", "A shell's centre is the mean energy of the middle 80% of its filled states, over all its element's atoms, and its marks are the means around their 10% and 90% points. Its count includes its share of the bonds, so a formally empty shell has one too.", "What a shell has below the lowest energy that is counted, as in the 2s bands of N, O and F, is left out, so its count can be short.", "Energies are from the valence-band top, and states are counted down to −12 eV. A shell may have gaps between its marks, so its centre is a mean and needn't be a level. Weight in a distant band can pull a mark far out, and the centre too.", "The U lowers the filled states of the shell that it acts on and raises the empty ones, so these figures depend on its size.", "The shares of the highest filled and the lowest empty state are means over any states that are degenerate with them. Those within 0.3 eV can differ, since a flatter band nearby can outweigh that state.", "The rest of the states lies in shells that aren't named, such as most elements' outer s, or in no orbital, as between the atoms. Most metals' empty p shells aren't projected on, so their neighbours' counts and shares take in part of that weight.", "These states are calculated without spin–orbit coupling, which would split W 5d.", "The remaining notes are on the crystal's structure and ground state.", "In our tests on oxides, the gap in r²SCAN with a U missed measured ones by 0.5 eV on average, and was about as often too wide as too narrow.", "r²SCAN+U can choose the wrong magnetic order, or give one to a crystal that really has none."], "structure": {"cell": {"a": 9.197, "c": 23.714}, "sites": [["Cr", "6c", 0, 0, 0.1409], ["Cr", "6c", 0, 0, 0.3568], ["W", "18f", 0.0008, 0.2812, 0.7495], ["O", "18f", 0.0245, 0.8395, 0.1892], ["O", "18f", -0.0124, 0.1657, 0.0932], ["O", "18f", 0.0565, 0.195, 0.6919], ["O", "18f", 0.0551, 0.1977, 0.4029]], "relaxed_in": "r²SCAN+U (U = 1 eV on Cr and 3 eV on W)", "starting_structure": "a calculated one from the Materials Project"}, "values": {"filled_shells": {"Cr 3d": {"electrons_per_atom": 4.0, "centre_eV": -2.13, "lower_mark_eV": -5.1, "upper_mark_eV": -0.1}, "W 5d": {"electrons_per_atom": 3.1, "centre_eV": -4.46, "lower_mark_eV": -5.5, "upper_mark_eV": -2.7}, "O 2p": {"electrons_per_atom": 4.8, "centre_eV": -3.07, "lower_mark_eV": -5.2, "upper_mark_eV": -1.1}}, "shares_within_0.3_eV_of_the_valence_band_top_percent": {"Cr 3d": 56, "O 2p": 37, "W 5d": 3, "the rest": 3}, "shares_within_0.3_eV_of_the_conduction_band_bottom_percent": {"Cr 3d": 53, "W 5d": 22, "O 2p": 13, "the rest": 12}, "shares_of_the_highest_filled_state_percent": {"Cr 3d": 56, "O 2p": 39, "W 5d": 2, "the rest": 3}, "shares_of_the_lowest_empty_state_percent": {"Cr 3d": 52, "W 5d": 24, "O 2p": 12, "the rest": 12}}, "ground_state": {"method": "r²SCAN+U", "program": "our DFT code", "energy_above_hull_meV_per_atom": 45, "magnetic_order": "antiferromagnetic"}, "run_times": {"this_property": ["Our DFT code, r²SCAN+U single point with density of states (34 atoms, 4×4×4 k-mesh, 8×8×8 k-mesh for the density of states, spin-polarised): 3.8 min on 16 vCPUs (AMD EPYC)."]}}